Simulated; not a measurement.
{"formula": "Rb3K5Cl8", "space_group": "R-3m", "property": "effective masses", "method": {"name": "r²SCAN+rVV10 without spin–orbit coupling or phonons, as the bare bands' conductivity masses, averaged over each edge's carriers at 300 K", "program": "The DFT code and BoltzTraP2 26.3.1", "known_error": "We have no test on bands as narrow as its holes', whose masses depend strongly on the functional, and whose real carriers often hop as small polarons, while in our tests the electrons' masses of 12 semiconductors were 8% off HSE06's."}, "notes": ["A carrier's mass is the harmonic mean over directions.", "The distance to the next band is the least at one k-point, among the states within 0.1 eV of the edge.", "The remaining notes are on the crystal's structure and ground state.", "The gap of a halide in r²SCAN+rVV10 is typically 25 to 35% too narrow, by our tests."], "structure": {"cell": {"a": 8.981, "c": 22.029}, "sites": [["Rb", "9d", 0.5, 0, 0.5], ["K", "3a", 0, 0, 0], ["K", "3b", 0, 0, 0.5], ["K", "9e", 0.5, 0, 0], ["Cl", "6c", 0, 0, 0.2547], ["Cl", "18h", 0.1637, 0.8363, 0.5864]], "relaxed_in": "r²SCAN+rVV10", "starting_structure": "a calculated one from the Alexandria database"}, "values": {"electron_mass_mₑ": 0.45, "electron_masses_by_direction_mₑ": {"in the ab plane": 0.44, "along c": 0.45}, "electron_density_of_states_mass_mₑ": 0.44, "effective_density_of_conduction_states_at_300_K_per_cm3": 7.3e+18, "conduction_bottom_at": "Γ", "distance_to_the_next_conduction_band_eV": 0.97, "hole_mass_mₑ": 3.7, "hole_masses_by_direction_mₑ": {"in the ab plane": 3.7, "along c": 3.8}, "hole_density_of_states_mass_mₑ": 6.9, "effective_density_of_valence_states_at_300_K_per_cm3": 4.6e+20, "valence_top_at": "Γ", "distance_to_the_next_valence_band_eV": 0.0}, "ground_state": {"method": "r²SCAN+rVV10", "program": "dft", "energy_above_hull_meV_per_atom": 6, "magnetic_order": "none"}, "run_times": {"this_property": ["r²SCAN+rVV10 single point with band energies, 5 runs (16 atoms, 16 k-points): from 6 s (bands at 19 k-points) to 24 s (bands at 233 k-points) on 16 vCPUs (AMD EPYC), summing to 83 s.", "BoltzTraP2, band interpolation and Boltzmann transport (16 atoms, 19 bands, 349 irreducible k-points): 5 s on 4 vCPUs (Intel Xeon).", "Together these used 22 vCPU-minutes."]}}